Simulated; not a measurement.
{"formula": "FrAmI3", "space_group": "Cmcm", "property": "magnetic ordering temperature, exchange couplings and magnons", "method": {"name": "r²SCAN+rVV10 fit to collinear orders' energies, with a classical Monte Carlo", "program": "The DFT code and UppASD 6.0.2", "known_error": "Our tests had too few crystals with such spins to give its error."}, "notes": ["These values belong to the calculated collinear order, which may well not be the real one, and another order would have others.", "The couplings are from the energies of collinear orders, with the relaxed crystal held. 12 runs were made, in cells of up to 20 atoms. The k-meshes have 20 to 48 points.", "The Curie–Weiss temperature is much rougher than an ordering temperature, and can have the wrong sign where couplings compete.", "With the same couplings, quantum spins S would have mean-field and Curie–Weiss temperatures (S + 1)/S times as large as these classical ones.", "The remaining notes are on the crystal's structure and ground state.", "Nearly all the compounds of Am and Fr from which the hull is built are copies of like elements' compounds, so a missing competing phase is likelier than usual.", "A partly filled 5f shell has several states in r²SCAN, and a calculation can end in one that is up to 0.1 eV per atom above the lowest, with another gap and another ranking of the magnetic orders. In our tests against measurement, r²SCAN bound trivalent americium too weakly, by about 0.8 eV for each Am atom, and tetravalent by 0.4. So it can make americium divalent where it really isn't.", "The ground state's moments on americium are the spins alone, without the orbital moments that spin–orbit coupling brings. In trivalent americium, the usual kind, the orbital moment cancels the spin, so americium may really have no moment.", "r²SCAN puts the filled 5f levels of americium too high and the empty ones too low, so the real gap may be much wider than r²SCAN's, as it was by 1.5 to 2 eV in our tests of three dioxides.", "The ground state's two gaps alone don't show whether spin–orbit coupling has inverted the bands.", "With spin–orbit coupling a gap in r²SCAN+rVV10 is usually too narrow, unless the bands are inverted, so it needn't be nearer the real one than the gap without.", "r²SCAN+rVV10 can choose the wrong magnetic order, or give one to a crystal that really has none."], "caution": "The crystal's structure or ground state is in some doubt; see the notes after the results.", "values": {"curie_temperature_K": null}, "structure": {"cell": {"a": 4.72, "b": 15.635, "c": 12.47}, "sites": [["Fr", "4c", 0, 0.252, 0.25], ["Am", "4a", 0, 0, 0], ["I", "4c", 0, 0.9529, 0.25], ["I", "8f", 0, 0.3619, 0.5406]], "relaxed_in": "r²SCAN+rVV10", "starting_structure": "a guess, made by putting other elements into another crystal's structure, with its cell estimated from like compounds, by learned potentials and a fit to DFT's volumes"}, "ground_state": {"method": "r²SCAN+rVV10", "program": "dft", "energy_above_hull_meV_per_atom": 4, "magnetic_order": "ferromagnetic", "kind_of_order_is_decided_in_this_method": false}, "notes_on_the_results": {"notes": ["Because of the f moments of Am, none of the figures below is given as a value.", "They are fitted to E = −Σ J e·e over pairs of unit vectors, so a positive J favours parallel spins. There are 4 couplings, out to 8.2 Å, which take in those of longer bonds. Of the couplings, 1 is too small to tell from none, and taken as none. The fit misses the energies by 0.04 meV per spin, where those energies span 11 meV per spin. The spins are Am 7.0 μB, by the orders' net moments. Spin–orbit coupling is left out, and the functional describes the f moments of Am badly, so what follows may be far from the truth.", "The chief couplings in meV, each with the first atom's number of such neighbours: Am–Am +3.97 (2 at 4.72 Å), +1.38 (2 at 6.24 Å), +0.04 (4 at 8.17 Å).", "All of one atom's couplings add up to: Am +10.9 meV.", "In the model this order is stable against every small turn, so no spiral, canting or other order lies lower.", "In a classical Monte Carlo (UppASD) it orders at 21 K, against 42 K in mean field. The Curie–Weiss temperature is +42 K for these classical spins.", "Magnons, by UppASD's linear spin-wave theory without anisotropy: their band is 6.2 meV wide, and the stiffness D of ħω = Dq² is 8.1 meV Å², the geometric mean of three principal values that run from 1.4 to 25. That is an exchange stiffness A of 0.10 pJ/m.", "The remaining notes are on the crystal's structure and ground state.", "The magnetic order is undecided, since the lowest states are too close to rank with confidence.", "The gap depends on the order: in r²SCAN+rVV10 and on the same k-points, another state, with opposed spins and no net moment, has a gap that is 0.14 eV wider."]}, "run_times": {"this_property": ["r²SCAN+rVV10 single point, 11 runs (spin-polarised): from 57 s (10 atoms, 48 k-points) to 4.3 min (20 atoms, 24 k-points) on 16 vCPUs (Intel Xeon), summing to 26 min.", "r²SCAN+rVV10 single point (10 atoms, 48 k-points, spin-polarised): 3.4 min on 4 vCPUs (Intel Xeon).", "UppASD, classical Heisenberg Monte Carlo temperature scan with the model's ground state and spin waves (2 spins and 8 couplings per cell, supercells of some thousands of spins): 17 s on 16 vCPUs (AMD EPYC).", "Together these used 7.3 vCPU-hours."]}}